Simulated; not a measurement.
{"formula": "CaMg2WO6", "space_group": "R3", "property": "Pockels effect", "method": {"name": "r²SCAN perturbation theory for χ⁽²⁾, the Raman tensors, the Born charges and the vibrations at Γ, in a clamped cell at 0 K and at low optical frequency", "program": "The DFT code, with our own scripts for combining those by Veithen, Gonze and Ghosez's formula", "known_error": "In our tests on ten bulk crystals with gaps over 1.5 eV in r²SCAN, a main entry was typically 16% from the measured one and 0.6 to 1.3 times it, but three or four times off against films of AlN and GaN, and other entries were rougher."}, "notes": ["r is in Voigt's notation, with x along a and z along c. Symmetry gives the entries that aren't listed, and all change sign in the inverted crystal.", "Each largest value is over all polarisations of the light and directions of the field. The field's sense, which isn't given, is the one that makes r positive, and its parts' signs follow that.", "A field E changes the refractive index n by −n³rE/2.", "The values leave out spin–orbit coupling.", "The remaining notes are on the crystal's structure and ground state.", "In a wide-gap oxide of Ti, V, Nb, Ta, Mo or W, the gap in r²SCAN is typically 0 to 15% below the measured edge of absorption, by our tests.", "With spin–orbit coupling a gap in r²SCAN is usually too narrow, so it needn't be nearer the real one than the gap without."], "values": {"largest_r_pm_per_V": 7.25, "largest_n3r_pm_per_V": 52.2, "largest_n3r_over_the_permittivity_along_the_field_pm_per_V": 3.35, "of_the_largest_r": {"light_polarised": "along c", "field": "along c", "electrons_part_pm_per_V": 0.97, "ions_part_pm_per_V": 6.28, "clamped_permittivity_along_the_field": 15.6, "vibrations_that_give_most": [{"frequency_cm-1": 223, "part_pm_per_V": 4.26, "kinetic_energy": "34% on O, 32% on Mg, 23% on Ca and 10% on W"}, {"frequency_cm-1": 382, "part_pm_per_V": 0.98, "kinetic_energy": "90% on O"}]}, "r_pm_per_V": {"r33": -7.25, "r22": 2.47, "r13": -1.06, "r51": -0.81, "r11": -0.6, "r41": -0.2}, "electrons_parts_pm_per_V": {"r33": -0.97, "r22": 0.77, "r13": -0.13, "r51": -0.14, "r11": -0.08, "r41": 0.0}, "ions_parts_pm_per_V": {"r33": -6.28, "r22": 1.7, "r13": -0.93, "r51": -0.67, "r11": -0.51, "r41": -0.2}, "refractive_indices_for_light_polarised": {"across c": 1.968, "along c": 1.932}}, "structure": {"cell": {"a": 5.282, "c": 14.267}, "sites": [["Ca", "3a", 0, 0, 0], ["Mg", "3a", 0, 0, 0.217], ["Mg", "3a", 0, 0, 0.7192], ["W", "3a", 0, 0, 0.5173], ["O", "9b", 0.0258, 0.3445, 0.121], ["O", "9b", 0.0767, 0.7054, 0.2761]], "relaxed_in": "r²SCAN", "starting_structure": "a calculated one from the Alexandria database"}, "ground_state": {"method": "r²SCAN", "program": "dft", "energy_above_hull_meV_per_atom": 83, "magnetic_order": "none"}, "notes_on_the_results": {"notes": ["The electrons' response keeps r²SCAN's own gap, which is about 3.9 eV on its k-mesh, though a mesh can miss the band edges. The cell is clamped, as above its acoustic resonances, so the part that a piezoelectric strain adds is left out.", "The product n³r is largest for about the same light and field as r.", "The ratio of n³r to the clamped permittivity along the field is largest for about the same light and field as r."]}, "run_times": {"this_property": ["r²SCAN DFPT Raman tensors and χ⁽²⁾ with their ground state (10 atoms, 3×3×3 k-mesh, 5×5×5 k-mesh for the density and further k-points of its own for the field's response): 53 s on 16 vCPUs (Intel Xeon).", "r²SCAN DFPT Γ-point phonons, permittivity and Born charges with their ground state (10 atoms, 98 k-points, further k-points of its own for the field's response): 11 s on 16 vCPUs (AMD EPYC).", "Together these used 17 vCPU-minutes."]}}